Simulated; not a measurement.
{"formula": "Rb4B9S9", "space_group": "P-1", "property": "surface energy and band edges", "of": {"face": "(1 -1 0)", "termination": "S, with Rb at 0.27 Å beneath it as cut"}, "method": {"name": "r²SCAN on a slab, with HSE06 for the band edges that are marked so", "program": "dft", "known_error": "In our tests on ten faces, ionisation energies were on average 0.4 eV off in HSE06 and 0.8 in r²SCAN, and up to 1.1 and 1.7 too low (MgO), and seven faces' affinities 0.3 and 0.4 eV off on average, and up to 0.9 and 1.2; the surface energy is untested."}, "notes": ["The band edges are the crystal's own, and leave out the face's states in the gap.", "The cut breaks 13.2 Rb–S (3.34 to 3.85 Å) bonds per nm², besides 3.3 Rb–B (3.66 to 3.75 Å) contacts, for the two new faces together.", "The slab is bare and stoichiometric. A learned potential (PET-OMat) chose its cut and starting positions, from which r²SCAN relaxed it, with its middle held. A reconstruction may have been missed.", "The remaining notes are on the crystal's structure and ground state.", "The gap in r²SCAN is typically 20 to 30% too narrow, by our tests."], "caution": "Some of these results are doubtful; see the notes after them.", "structure": {"cell": {"a": 10.089, "b": 10.194, "c": 10.687, "alpha": 91.57, "beta": 104.69, "gamma": 109.38}, "sites": [["Rb", "2i", 0.1144, 0.376, 0.1305], ["Rb", "2i", 0.1446, 0.007, 0.3728], ["Rb", "2i", 0.253, 0.6226, 0.4716], ["Rb", "2i", 0.3188, 0.3808, 0.7529], ["B", "2i", 0.135, 0.8179, 0.6862], ["B", "2i", 0.1675, 0.763, 0.1444], ["B", "2i", 0.3315, 0.9667, 0.0179], ["B", "2i", 0.368, 0.8558, 0.9122], ["B", "2i", 0.373, 0.0245, 0.8721], ["B", "2i", 0.4253, 0.2609, 0.2532], ["B", "2i", 0.438, 0.8636, 0.0839], ["B", "2i", 0.4503, 0.1416, 0.0211], ["B", "2i", 0.4902, 0.041, 0.1489], ["S", "2i", 0.0171, 0.2604, 0.4508], ["S", "2i", 0.0231, 0.6593, 0.2033], ["S", "2i", 0.1514, 0.9105, 0.0534], ["S", "2i", 0.2152, 0.7121, 0.7982], ["S", "2i", 0.2209, 0.0121, 0.7246], ["S", "2i", 0.3394, 0.7246, 0.1707], ["S", "2i", 0.4038, 0.3754, 0.3661], ["S", "2i", 0.4057, 0.2915, 0.0794], ["S", "2i", 0.4738, 0.1076, 0.3053]], "relaxed_in": "r²SCAN", "starting_structure": "a measured one from the Crystallography Open Database", "slab": {"atoms": 132, "thickness_A": 24.6, "surface_cell": {"a": 10.69, "b": 11.72, "gamma": 76.0}}}, "values": {"surface_energy_J_per_m2": 0.15, "ionisation_energy_eV": 5.2, "electron_affinity_eV": 1.77, "ionisation_energy_hse06_eV": 5.6, "electron_affinity_hse06_eV": 1.54, "gap_at_face_eV": 3.19, "filled_surface_states_above_valence_top_eV": 0.24, "tensile_surface_stress_averaged_over_directions_N_per_m": 0.2, "outer_atoms_move_out_from_slab_middle_A": {"S": -0.16}}, "ground_state": {"method": "r²SCAN", "program": "dft", "energy_above_hull_meV_per_atom": 0, "magnetic_order": "none"}, "notes_on_the_results": {"notes": ["The face is weakly bound and r²SCAN lacks long-range dispersion forces, so its surface energy may be too low."]}, "run_times": {"this_property": ["The learned potential PET-OMat, first guess at the structure, which DFT may not use (44 atoms): 15 s on 4 vCPUs (Intel Xeon).", "The learned potential PET-OMat, screening and relaxations of candidate slabs, 4 runs: from 2.3 min (at most 128 atoms, 1 face) to 9.5 min (at most 128 atoms, 12 faces) on 16 vCPUs, summing to 19 min.", "r²SCAN relaxation in a fixed cell, 8 runs (4 k-points, cell with vacuum): from 36 s (88 atoms, 5 steps) to 81 s (132 atoms, 6 steps) on 16 vCPUs, summing to 7.7 min.", "r²SCAN single point, 15 runs: from 9 s (44 atoms, 12 k-points) to 46 s (132 atoms, 4 k-points, cell with vacuum) on 16 vCPUs, summing to 6.8 min.", "r²SCAN single point with band energies, 5 runs: from 9 s (44 atoms, 8 k-points, bands at 1 k-point) to 2.4 min (132 atoms, 4 k-points, bands at 14 k-points, cell with vacuum) on 16 vCPUs (AMD EPYC), summing to 8.3 min.", "HSE06 single point with band energies (44 atoms, 8 k-points, bands at 2 k-points): 35 s on 32 vCPUs (Intel Xeon).", "HSE06 single point, 4 runs (88 atoms, 4 k-points, cell with vacuum): 2.6 to 3.9 min each on 16 vCPUs, summing to 12 min.", "Together these used 15 vCPU-hours.", "These runs were for 4 cuts of its faces together."]}}